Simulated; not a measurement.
{"formula": "NbNi8", "space_group": "I4/mmm", "property": "electric field gradients and quadrupole couplings", "method": {"name": "r²SCAN", "program": "our DFT code", "known_error": "In our tests on 74 crystals, none a known magnet or with a U, 83 quadrupole couplings lay typically 10% from the measured ones, but small ones can be far off, and in four salts with nearly degenerate d orbitals Fe's Mössbauer splittings were mostly 1.6 to 3 times too large."}, "notes": ["The gradients are for atoms at rest. Vzz is the tensor's principal value of largest size. A coupling is the size of eQVzz/h, for the isotope's tabulated quadrupole moment Q (Stone, IAEA, INDC(NDS)-0833, 2021). A site's number counts its element's sites in the structure's order.", "The gradients are those of the magnetic state, whose order, uneven filling of the orbitals or slight distortion can give a site a gradient or an asymmetry that the structure's symmetry forbids. Where it makes a site's atoms differ, the largest is given. An NQR line leaves out the hyperfine field of that order, which would split it."], "caution": "Some of these results are doubtful; see the notes after them.", "structure": {"cell": {"a": 7.533, "c": 3.542}, "sites": [["Nb", "2a", 0, 0, 0], ["Ni", "8h", 0.3301, 0.3301, 0], ["Ni", "8i", 0.337, 0, 0]], "relaxed_in": "r²SCAN", "starting_structure": "a calculated one from the Alexandria database"}, "values": {"sites": {"Nb": {"Vzz_1e21_V_per_m2": -2.25, "asymmetry": 0.0, "Vzz_axis": "along c", "isotope": "93Nb", "quadrupole_coupling_size_MHz": 17.4, "highest_NQR_line_MHz": 2.9}, "Ni1": {"Vzz_1e21_V_per_m2": -1.13, "asymmetry": 0.06, "isotope": "61Ni", "quadrupole_coupling_size_MHz": 4.42, "highest_NQR_line_MHz": 2.21}, "Ni2": {"Vzz_1e21_V_per_m2": -0.86, "asymmetry": 0.29, "isotope": "61Ni", "quadrupole_coupling_size_MHz": 3.39, "highest_NQR_line_MHz": 1.72}}}, "ground_state": {"method": "r²SCAN", "program": "our DFT code", "energy_above_hull_meV_per_atom": 29, "magnetic_order": "ferromagnetic"}, "notes_on_the_results": {"notes": ["By Löwdin's projections, Nb's d orbitals hold 4.47 electrons, and dxy + dx²−y² − (dxz + dyz)/2 − dz² is −0.01, with z along the axis of Vzz. These counts move charge from anions to cations, so they compare only between sites with like neighbours, and to about 0.03 electron. A positive imbalance makes Vzz more positive, but uneven p orbitals, which aren't counted, often outweigh it.", "The gradient at Ni1 and Ni2 is less sure than the known error says. In our repeats of gradients over 0.3 × 10²¹ V/m² that passed our other checks, our DFT code's and VASP's sizes differed by over a quarter at 17 of 48 sites of Ni and 12 of 44 of Ir, against 4% of all others.", "At Ni1 and Ni2, a coarser mesh of k-points may change the gradient by up to a quarter, or by 0.04 × 10²¹ V/m² where it is small.", "The remaining notes are on the crystal's structure and ground state.", "DFT often gives a metal weak moments that the real one lacks, so this one's may not be real."]}, "run_times": {"this_property": ["Our DFT code, r²SCAN single point with electric field gradients, 2 runs (9 atoms, spin-polarised): 45 s (2,187 k-points) and 72 s (3,993 k-points) on 16 vCPUs (AMD EPYC).", "Our DFT code, r²SCAN single point (9 atoms, 1,029 k-points, spin-polarised): 2.1 min on 4 vCPUs (AMD EPYC).", "Together these used 40 vCPU-minutes."]}}